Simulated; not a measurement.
{"formula": "La2Co2Cl", "space_group": "P-6m2", "property": "electric field gradients and quadrupole couplings", "method": {"name": "r²SCAN", "program": "dft", "known_error": "In our tests on 74 crystals, none a known magnet or with a U, 83 quadrupole couplings lay typically 10% from the measured ones, but small ones can be far off, and in four salts with nearly degenerate d orbitals Fe's Mössbauer splittings were mostly 1.6 to 3 times too large."}, "notes": ["The gradients are for atoms at rest. Vzz is the tensor's principal value of largest size. A coupling is the size of eQVzz/h, for the isotope's tabulated quadrupole moment Q (Stone, IAEA, INDC(NDS)-0833, 2021). A site's number counts its element's sites in the structure's order.", "The gradients are those of the magnetic state, whose order, uneven filling of the orbitals or slight distortion can give a site a gradient or an asymmetry that the structure's symmetry forbids. Where it makes a site's atoms differ, the largest is given. An NQR line leaves out the hyperfine field of that order, which would split it.", "The remaining notes are on the crystal's structure and ground state.", "r²SCAN can give a metal moments that are too large, or that the real one lacks, and can choose the wrong order."], "caution": "Some of these results are doubtful; see the notes after them.", "structure": {"cell": {"a": 4.04, "c": 8.414}, "sites": [["La", "2g", 0, 0, 0.2301], ["Co", "1c", "1/3", "2/3", 0], ["Co", "1e", "2/3", "1/3", 0], ["Cl", "1d", "1/3", "2/3", 0.5]], "relaxed_in": "r²SCAN", "starting_structure": "a calculated one, made by putting other elements into a structure from the Materials Project or the Crystallography Open Database and relaxing it with the learned potential PET-OMat"}, "values": {"sites": {"La": {"Vzz_1e21_V_per_m2": -1.39, "asymmetry": 0.0, "isotope": "139La", "quadrupole_coupling_size_MHz": 6.91, "highest_NQR_line_MHz": 1.48}, "Co1": {"Vzz_1e21_V_per_m2": 4.31, "asymmetry": 0.0, "isotope": "59Co", "quadrupole_coupling_size_MHz": 43.8, "highest_NQR_line_MHz": 9.38}, "Co2": {"Vzz_1e21_V_per_m2": 4.12, "asymmetry": 0.0, "isotope": "59Co", "quadrupole_coupling_size_MHz": 41.9, "highest_NQR_line_MHz": 8.98}, "Cl": {"Vzz_1e21_V_per_m2": 0.94, "asymmetry": 0.0, "Vzz_axis": "along c", "isotope": "35Cl", "quadrupole_coupling_size_MHz": 1.87, "highest_NQR_line_MHz": 0.933}}}, "ground_state": {"method": "r²SCAN", "program": "dft", "energy_above_hull_meV_per_atom": 0, "magnetic_order": "ferromagnetic", "kind_of_order_is_decided_in_this_method": false}, "notes_on_the_results": {"notes": ["By Löwdin's projections, Cl's p orbital along the axis of Vzz holds 1.80 electrons, and the two across it 1.84 each on average. These counts move charge from anions to cations, so they compare only between sites with like neighbours, and to about 0.03 electron. In our tests an imbalance of under 0.2 electron followed the gradient poorly.", "At La, Co1 and Co2, a coarser mesh of k-points may change the gradient by up to a quarter, or by 0.04 × 10²¹ V/m² where it is small.", "The remaining notes are on the crystal's structure and ground state.", "The magnetic order is undecided, since the lowest states are too close to rank with confidence."]}, "run_times": {"this_property": ["r²SCAN single point with electric field gradients (5 atoms, 4,000 k-points, spin-polarised): 43 s on 16 vCPUs (AMD EPYC).", "r²SCAN single point with electric field gradients (5 atoms, 2,048 k-points, spin-polarised): 3.7 min on 4 vCPUs (Intel Xeon).", "r²SCAN single point (5 atoms, 864 k-points, spin-polarised): 2.1 min on 4 vCPUs (Intel Xeon).", "Together these used 35 vCPU-minutes."]}}